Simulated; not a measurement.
{"formula": "KPb2Cl5", "space_group": "P2_1/c", "property": "the gap in a hybrid made for molecules, with unscreened exchange at long range", "method": {"name": "a long-range corrected hybrid, starting from the crystal as relaxed in r²SCAN+rVV10", "program": "dft", "settings": {"hybrid": "CAM-B3LYP"}, "run_in": "CAM-B3LYP", "as_run": ["The DFT code calculated the crystal as relaxed in r²SCAN+rVV10, with no atom moved, in CAM-B3LYP, which has 19% exact exchange at short range and 65% at long range, with parameters fitted to molecules."], "in_general": "CAM-B3LYP (Yanai et al., 2004) and LC-ωPBE (Vydrov and Scuseria, 2006) lack a crystal's screening. Spin–orbit coupling and zero-point motion are left out. Allowing for those, in our tests CAM-B3LYP's gaps were 1 to 3 eV too wide in semiconductors and main-group oxides, and LC-ωPBE's 4 to 5, reaching 5 and 7 with partly filled d shells. CAM-B3LYP was within about 1 eV in alkali halides and alkaline-earth fluorides. The DFT code gives the levels and the moments. Our own scripts find the band edges, taking levels between the k-mesh's points from a like hybrid of shorter range.", "caveats": ["Spin–orbit coupling, which is left out, may narrow this gap. In our tests on 186 insulators with lead, pooled over methods from PBE and r²SCAN to hybrids and G₀W₀, it took 0.3 eV off the gap in the median, and up to 1.4."]}, "notes": ["The DFT code calculated the crystal as relaxed in r²SCAN+rVV10, with no atom moved, in CAM-B3LYP, which has 19% exact exchange at short range and 65% at long range, with parameters fitted to molecules."], "structure": {"cell": {"a": 8.81, "b": 7.871, "c": 12.409, "beta": 89.98}, "sites": [["K", "4e", 0.0088, 0.0513, 0.3302], ["Pb", "4e", 0.2449, 0.5689, 0.4931], ["Pb", "4e", 0.5065, 0.0124, 0.3248], ["Cl", "4e", 0.0422, 0.1786, 0.0843], ["Cl", "4e", 0.2638, 0.6891, 0.7222], ["Cl", "4e", 0.2702, 0.156, 0.8113], ["Cl", "4e", 0.2747, 0.5386, 0.9988], ["Cl", "4e", 0.4571, 0.1671, 0.0978]], "relaxed_in": "r²SCAN+rVV10", "starting_structure": "a measured one from the Crystallography Open Database"}, "values": {"band_gap_by_CAM-B3LYP_in_eV": 7.39}, "notes_on_the_results": {"notes": ["Band gap (CAM-B3LYP): 7.39 eV, indirect, from Γ to a point near k = (0.06, 0.39, 0.33). The least direct gap is 7.53 eV, at a point near k = (0.12, 0.21, 0.14). Spin–orbit coupling, which is left out, may narrow this gap. In our tests on 186 insulators with lead, pooled over methods from PBE and r²SCAN to hybrids and G₀W₀, it took 0.3 eV off the gap in the median, and up to 1.4. r²SCAN+rVV10's own gap is 4.03 eV, and its least direct gap is 4.16 eV. Here k is in the reciprocal axes of the conventional cell."]}, "run_times": {"this_calculation": ["CAM-B3LYP single point (32 atoms, 8 k-points): 4.2 min on 32 vCPUs (Intel Xeon).", "The DFT code, double-range-separated hybrid single point with band energies (32 atoms, 8 k-points, bands at 6 k-points): 3.1 min on 32 vCPUs (AMD EPYC).", "Together these used 3.9 vCPU-hours."]}}